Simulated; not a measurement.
{"formula": "ZrWO4", "space_group": "I4_1/amd", "property": "magnetic ordering temperature, exchange couplings and magnons", "method": {"name": "r²SCAN+U (U = 3 eV on W) fit to collinear orders' energies, with a classical Monte Carlo", "program": "The DFT code and UppASD 6.0.2", "known_error": "On oxides and fluorides with a U it was mostly too low, and came within a quarter of the measured ordering temperature for 7 of 9 in our first test but only 1 of 11 in a second, where it gave 0.1 to 2 times the measured one, and it was far too high for a ferromagnetic iodide."}, "notes": ["These values belong to the calculated collinear order, which may well not be the real one, and another order would have others.", "The couplings are from the energies of collinear orders, with the relaxed crystal held. 12 runs were made, in cells of up to 24 atoms. The k-meshes have 48 to 75 points.", "The model leaves out anisotropy, which can hold a collinear order against a small gain.", "The Curie–Weiss temperature is much rougher than an ordering temperature, and can have the wrong sign where couplings compete.", "A coupling's neighbours are the number of such pairs that an atom of its first site has, on average.", "With the same couplings, quantum spins S would have mean-field and Curie–Weiss temperatures (S + 1)/S times as large as these classical ones.", "With a U the couplings and magnons may still be too strong. Classical spins order too low, which can hide that in the temperature.", "The values leave out spin–orbit coupling.", "The remaining notes are on the crystal's structure and ground state.", "The gap in r²SCAN+U may be too narrow, but a U on Mo or W can also open a gap in a crystal that is really a metal.", "The magnetic orders were compared without spin–orbit coupling, which is strong on W, and can change which is lowest.", "r²SCAN+U can choose the wrong magnetic order, or give one to a crystal that really has none."], "caution": "Some of these results are doubtful; see the notes after them.", "structure": {"origin_choice": 2, "cell": {"a": 5.026, "c": 10.055}, "sites": [["Zr", "4a", 0, 0.75, 0.125], ["W", "4b", 0, 0.25, 0.375], ["O", "16f", 0.2561, 0, 0]], "relaxed_in": "r²SCAN+U (U = 3 eV on W)", "starting_structure": "a calculated one from the Alexandria database"}, "values": {"curie_temperature_K": null, "mean_field_temperature_K": 61, "curie_weiss_temperature_K": 60, "model_keeps_the_order": false, "magnon_bandwidth_meV": null, "mean_spins_with_what_they_induce_μB": {"W": 2.0}, "chief_couplings": [{"pair": "W–W", "distance_Å": 3.55, "neighbours": 4, "J_meV": 5.38}, {"pair": "W–W", "distance_Å": 5.03, "neighbours": 4, "J_meV": -0.93}, {"pair": "W–W", "distance_Å": 6.16, "neighbours": 8, "J_meV": -0.13}, {"pair": "W–W", "distance_Å": 6.16, "neighbours": 8, "J_meV": -0.05}, {"pair": "W–W", "distance_Å": 7.11, "neighbours": 4, "J_meV": -0.18}]}, "ground_state": {"method": "r²SCAN+U", "program": "dft", "energy_above_hull_meV_per_atom": 42, "magnetic_order": "ferromagnetic"}, "notes_on_the_results": {"notes": ["They are fitted to E = −Σ J e·e over pairs of unit vectors, so a positive J favours parallel spins. There are 5 couplings, out to 7.1 Å, which take in those of longer bonds. The fit misses the energies by 0.00 meV per spin, where those energies span 21 meV per spin.", "All of one atom's couplings add up to: W +15.6 meV.", "Cooled in UppASD, the model ends in a spiral with a period of about 28 Å, 0.06 meV per spin below this order. That gain is 0.7% of the cooled state's energy. In that state the W–W pairs at 3.55 Å that are parallel in this order have a mean cosine of +0.92, and the W–W pairs at 5.03 Å that are parallel in this order have a mean cosine of +0.71.", "In a classical Monte Carlo (UppASD) the cooled state orders at 17 K, against 61 K in mean field. Since that state isn't the collinear order that was calculated, only the mean-field figure, which is nearly the same for both, is given as a value.", "The remaining notes are on the crystal's structure and ground state.", "One compound that might be among its lowest competing phases, W₈O₂₁ (from the Materials Project, space group Pbam, with 116 atoms in its primitive cell), went uncalculated, so the energy above the hull may be too low."]}, "run_times": {"this_property": ["r²SCAN+U single point, 6 runs (spin-polarised): from 8 s (12 atoms, 75 k-points) to 32 s (24 atoms, 48 k-points) on 4 vCPUs (AMD EPYC), summing to 2.1 min.", "r²SCAN+U single point, 6 runs (24 atoms, spin-polarised): from 8 s to 16 s (both of those: 50 k-points) on 16 vCPUs, summing to 60 s.", "UppASD, classical Heisenberg Monte Carlo temperature scan with the model's ground state (2 spins and 28 couplings per cell, supercells of some thousands of spins): 28 s on 16 vCPUs (AMD EPYC).", "Together these used 32 vCPU-minutes."]}}